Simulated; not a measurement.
{"formula": "KCuCrSe3", "space_group": "P2_1/m", "property": "electric field gradients and quadrupole couplings", "method": {"name": "r²SCAN", "program": "dft", "known_error": "In our tests on 74 crystals, none a known magnet or with a U, 83 quadrupole couplings lay typically 10% from the measured ones, but small ones can be far off, and in four salts with nearly degenerate d orbitals Fe's Mössbauer splittings were mostly 1.6 to 3 times too large."}, "notes": ["The gradients are for atoms at rest. Vzz is the tensor's principal value of largest size. A coupling is the size of eQVzz/h, for the isotope's tabulated quadrupole moment Q (Stone, IAEA, INDC(NDS)-0833, 2021). A site's number counts its element's sites in the structure's order.", "The gradients are those of the magnetic state, whose order, uneven filling of the orbitals or slight distortion can give a site a gradient or an asymmetry that the structure's symmetry forbids. Where it makes a site's atoms differ, the largest is given. An NQR line leaves out the hyperfine field of that order, which would split it.", "The remaining notes are on the crystal's structure and ground state.", "Without a U, r²SCAN can turn an insulating sulfide or selenide with moments into a metal, as r²SCAN did GaV₄S₈ in our tests, though most such metals had no gap in HSE06 either.", "r²SCAN can give a metal moments that are too large, or that the real one lacks, and can choose the wrong order."], "caution": "Some of these results are doubtful; see the notes after them.", "structure": {"cell": {"a": 8.576, "b": 3.744, "c": 9.451, "beta": 113.37}, "sites": [["K", "2e", 0.222, 0.25, 0.25], ["Cu", "2e", 0.0786, 0.25, 0.5992], ["Cr", "2e", 0.6767, 0.25, 0.15], ["Se", "2e", 0.1271, 0.25, 0.864], ["Se", "2e", 0.5294, 0.25, 0.8593], ["Se", "2e", 0.7709, 0.25, 0.4476]], "relaxed_in": "r²SCAN", "starting_structure": "a calculated one from the Alexandria database"}, "values": {"sites": {"K": {"Vzz_1e21_V_per_m2": -1.25, "asymmetry": 0.55, "isotope": "39K", "quadrupole_coupling_size_MHz": 1.83, "highest_NQR_line_MHz": 0.959}, "Cu": {"Vzz_1e21_V_per_m2": 3.65, "asymmetry": 0.74, "Vzz_axis": "at 86° to its shortest bond (to Se)", "isotope": "63Cu", "quadrupole_coupling_size_MHz": 19.4, "highest_NQR_line_MHz": 10.6}, "Cr": {"Vzz_1e21_V_per_m2": 1.24, "asymmetry": 0.23, "isotope": "53Cr", "quadrupole_coupling_size_MHz": 4.49, "highest_NQR_line_MHz": 2.26}, "Se1": {"Vzz_1e21_V_per_m2": -5.23, "asymmetry": 0.09}, "Se2": {"Vzz_1e21_V_per_m2": -9.79, "asymmetry": 0.37}, "Se3": {"Vzz_1e21_V_per_m2": -14.0, "asymmetry": 0.17}}}, "ground_state": {"method": "r²SCAN", "program": "dft", "energy_above_hull_meV_per_atom": 3, "magnetic_order": "ferromagnetic", "kind_of_order_is_decided_in_this_method": false}, "notes_on_the_results": {"notes": ["By Löwdin's projections, Cu's d orbitals hold 9.70 electrons, and dxy + dx²−y² − (dxz + dyz)/2 − dz² is +0.08, with z along the axis of Vzz. These counts move charge from anions to cations, so they compare only between sites with like neighbours, and to about 0.03 electron. A positive imbalance makes Vzz more positive, but uneven p orbitals, which aren't counted, often outweigh it.", "At K, Cr, Se1, Se2 and Se3, a coarser mesh of k-points may change the gradient by up to a quarter, or by 0.04 × 10²¹ V/m² where it is small.", "The remaining notes are on the crystal's structure and ground state.", "The magnetic order is undecided, since the lowest states are too close to rank with confidence."]}, "run_times": {"this_property": ["r²SCAN single point with electric field gradients, 2 runs (12 atoms, spin-polarised): 44 s (320 k-points) and 2.1 min (700 k-points) on 16 vCPUs.", "r²SCAN single point (12 atoms, 320 k-points, spin-polarised): 2.0 min on 16 vCPUs (Intel Xeon).", "Together these used 79 vCPU-minutes."]}}